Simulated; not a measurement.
{"formula": "Rb2AgFeBr6", "space_group": "Fm-3m", "property": "relaxed structure and formation energy", "method": {"name": "r²SCAN+U+rVV10 (U = 2.5 eV on Fe)", "program": "dft", "known_error": "On oxides and halides with a U in our tests, it missed measured formation enthalpies by 0.03 eV per atom and volumes by 2% on average. Its competing phases and elements may have used any of our builds. Put on one zero, their energies agreed within 0.13 meV per atom in nine of ten, but about one magnetic run in fifty ended in another state."}, "notes": ["A learned potential took the relaxation's first steps, and DFT finished it. No distortion of lower symmetry was looked for, except any that an order of spins or orbitals brings, so the crystal may be unstable against one.", "The hull is built from a list of measured and predicted phases of these elements, in the same method. Most of those were relaxed by a learned potential and then loosely by DFT, which in a few left the potential's cell as it was.", "The energies of the metals with a U, and of O₂, F₂ and Cl₂, each have a shift that is fitted to measured formation enthalpies.", "The formation energy is relative to bcc Rb, fcc Ag, Fe's fitted energy and solid Br₂.", "Our list of phases has no other structure of this formula, so none was compared.", "Its gap is called direct or indirect in the zone of the magnetic cell, which is twice as large as the crystal's primitive cell and folds its bands.", "In our tests on five chlorides and bromides, the gap in r²SCAN with a U was up to 1.5 eV too narrow.", "r²SCAN+U+rVV10 can choose the wrong magnetic order, or give one to a crystal that really has none."], "caution": "Some of these results are doubtful; see the notes after them.", "structure": {"cell": {"a": 10.627}, "sites": [["Rb", "8c", 0.25, 0.25, 0.25], ["Ag", "4a", 0, 0, 0], ["Fe", "4b", 0.5, 0.5, 0.5], ["Br", "24e", 0.2596, 0, 0]], "relaxed_in": "r²SCAN+U+rVV10 (U = 2.5 eV on Fe)", "before_relaxation": {"source": "a calculated one from the Alexandria database", "space_group": "Fm-3m", "cell": {"a": 10.808}, "sites": [["Rb", "8c", 0.25, 0.25, 0.25], ["Ag", "4a", 0, 0, 0], ["Fe", "4b", 0.5, 0.5, 0.5], ["Br", "24e", 0.2615, 0, 0]]}}, "values": {"formation_energy_eV_per_atom": -1.182, "energy_above_hull_meV_per_atom": 6, "band_gap_eV": 0.7, "gap_is_direct": true, "least_direct_gap_eV": 0.7, "density_g_per_cm3": 4.5, "volume_Å3_per_atom": 30.01, "magnetic_order": "antiferromagnetic", "kind_of_order_is_decided_in_this_method": true, "net_moment_μB_per_formula_unit": 0.0, "dimensions_of_bonding": 3, "is_polar": false, "nearest_neighbours_Å": {"Fe–Br": 2.55, "Ag–Br": 2.76, "Rb–Br": 3.76}, "neighbours": {"Rb": "12 Br at 3.76 Å [RbBr₁₂ cuboctahedron]", "Ag": "6 Br at 2.76 Å [AgBr₆ octahedron]", "Fe": "6 Br at 2.55 Å [FeBr₆ octahedron]", "Br": "1 Fe at 2.55 Å, 1 Ag at 2.76 Å (Fe–Br–Ag 180°) and 4 Rb at 3.76 Å"}, "lowest_mixture_of_other_formulas": [{"formula": "Rb3Fe2Br9", "space_group": "P6_3/mmc", "share_of_atoms": 0.7, "formation_energy_eV_per_atom": -1.287, "structure_is_by_analogy": true}, {"formula": "AgBr", "space_group": "Fm-3m", "share_of_atoms": 0.15, "formation_energy_eV_per_atom": -0.436, "structure_is_from": "the Materials Project"}, {"formula": "Rb2AgBr3", "space_group": "Pnma", "share_of_atoms": 0.15, "formation_energy_eV_per_atom": -1.481, "structure_is_from": "the Materials Project"}], "energy_above_that_mixture_meV_per_atom": 6}, "notes_on_the_results": {"notes": ["Through its 6 Br, Ag shares corners with 6 Fe. Through its 6 Br, Fe shares corners with 6 Ag. That count leaves out Rb.", "In its magnetic order, a distortion strains the crystal by up to 0.6% and shifts atoms by up to 0.02 Å, which is averaged out in the structure that is given.", "Occupations of the d shells' natural orbitals, out of 1 for each spin, with U = 2.5 eV on Fe: Fe, majority 1.00 × 3, 0.99 × 2 and minority 0.44, 0.43, 0.06 × 3."]}, "run_times": {"relaxation_and_ground_state": ["The learned potential PET-OMat, first guess at the structure, which DFT may not use (10 atoms): 10 s on 4 vCPUs (AMD EPYC).", "r²SCAN+U+rVV10 single point, 11 runs (10 atoms): from 8 s (4×4×4 k-mesh, light settings) to 22 s (128 k-points, spin-polarised) on 4 vCPUs (Intel Xeon), summing to 3.0 min.", "r²SCAN+U+rVV10 single point, 4 runs (20 atoms, spin-polarised): from 10 s (32 k-points, light settings) to 18 s (64 k-points) on 16 vCPUs (Intel Xeon), summing to 55 s.", "r²SCAN+U+rVV10 search for the lowest filling of the orbitals (10 atoms, 2×2×2 k-mesh, spin-polarised, light settings): 25 s on 4 vCPUs (Intel Xeon).", "r²SCAN+U+rVV10 relaxation, 2 runs (spin-polarised, 5 steps): 15 s (20 atoms, 36 k-points) and 17 s (10 atoms, 4×4×4 k-mesh) on 16 vCPUs (Intel Xeon).", "r²SCAN+U+rVV10 single point with band energies, 2 runs (20 atoms, 64 k-points, spin-polarised): 46 s (bands at 39 k-points) and 60 s (bands at 64 k-points) on 16 vCPUs (Intel Xeon).", "Together these used 66 vCPU-minutes."]}}